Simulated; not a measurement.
{"property": "how strain changes a hop's barrier", "host": "zinc-blende ZnSe", "formula": "ZnSe", "defect": "Cl on a site of Se paired with a vacancy of Se", "symbol": "Cl_Se–v_Se", "method": "Plane-wave PAW DFT, in a supercell of 256 sites with one k-point away from Γ, Gaussian smearing of 0.01 eV and no symmetry, at 0 K and without vibrations, dispersion or spin–orbit coupling. The starts are the lowest form and the highest saddle of the lowest path for long-range travel that a search with elastic bands had found in r²SCAN, without strain and with an older build. That path keeps the vacancy within 5.6 Å of the guest. r²SCAN relaxed the atoms to 0.005 eV/Å without strain, and to 0.01 at each strain of the series. The saddle, to twice those forces, came from a minimum-mode search that tested its curvature and order once but not its ends, and was mostly followed by relaxations across that mode and our own Newton steps along it. HSE06 and PBEsol each moved the atoms again, without strain. Each method has its own lattice and elastic constants, and its cutoff's middle is 450 eV in r²SCAN, 390 eV in HSE06 and 390 eV in PBEsol. Each relaxed cell was searched for lower electronic states. A strained one starts from the unstrained structure and magnetic order, so another form may come lower under strain. Dipoles come from the stress less the perfect supercell's, averaged over the defect's own symmetry. Charged formation energies have Kumagai and Oba's correction, with r²SCAN's static permittivity and its slope in the strain. Their dipoles take the band edge's own slope, in place of the program's estimated offset. A barrier is a plain difference of energies.", "known_error": "This kind missed its check against measurements. The main methods missed five measured migration volumes, all small, by 93% of their mean size on average. Only one was in a host with a gap, germanium, where r²SCAN has the right sign but over twice the size. No saddle's anisotropy was checked. A migration volume can depend on the supercell's size, mostly in oxides and Ge. In r²SCAN a larger supercell changed 13 of 77 migration volumes by over 10% and 0.5 Å³, with a median of 19% among those. Ten of them were among the 32 in oxides, and two among the five in Ge.", "definitions": "Strain and stress are positive in tension. The conventional cell's a lies along x and its b in the plane of x and y, and tensors are listed as xx, yy, zz, yz, xz and xy. The elastic dipole is minus the formation energy's slope in the strain, with the atoms' chemical potentials fixed. The relaxation volume is that energy's slope in the pressure, where 1 Å³ is 6.24 meV/GPa. It's the crystal's change of volume at a fixed number of sites. An atom's listed neighbours are only its nearest, and may leave out bonds that are over about a tenth longer. So these volumes and the series leave out the new site that a vacancy's atom may take elsewhere, which its formation volume and enthalpy would include. A charged defect's values depend on where its electrons go, and have the Fermi level tied to the valence band's top unless they name the conduction band. Where a strain splits either edge, dipoles and slopes take its mean. The barrier is the saddle's energy over the lowest form's, which needn't lie beside it, and leaves out the defect's formation. The migration dipole is the saddle's less the mean over the lowest form's orientations, and a positive migration volume means that pressure raises the barrier. Under biaxial strain the crystal is a film on the named plane with a free face, and under uniaxial stress a bar along the named direction with free sides, both by linear elasticity. Planes or directions that are alike in r²SCAN are listed apart where another method tells them apart. They may be alike only by chance. Otherwise that method's state has less symmetry, or a slight distortion was averaged away in r²SCAN, and then which of them is singled out is arbitrary. Slopes are for the printed orientation under each equivalent plane or direction. The series takes at each sign the one that lowers the energy most, as if the defect could turn, and does so for the form and the saddle separately, so it gives the easiest copy of this hop, which needn't be enough for long-range travel. The barrier's slopes hold only while a strain splits the lowest form's orientations by less than kT.", "notes": ["The guest and the vacancy have formal charges of one sign, so the pair may not stay together.", "At the charge +3: In the search this pair lay above its separated parts at every Fermi level, so it isn't bound, and would last only while they can't move.", "This charge needn't be the stable one at a given Fermi level.", "At a biaxial strain of +1% in r²SCAN, the saddle may have changed its form, as an atom moved 0.30 Å and its energy is 18 meV higher than the stresses account for.", "At a uniaxial strain of +1% in r²SCAN, the saddle may have changed its form, as an atom moved 0.33 Å."], "host_crystal": {"space_group": "F-43m", "a_b_c_Å": {"r²SCAN": [5.667, 5.667, 5.667], "HSE06": [5.701, 5.701, 5.701], "PBEsol": [5.634, 5.634, 5.634]}, "volume_per_atom_Å3": {"r²SCAN": 22.74, "HSE06": 23.16, "PBEsol": 22.35}, "bulk_modulus_GPa": {"r²SCAN": 65, "HSE06": 62, "PBEsol": 65}, "elastic_constants_in_r²SCAN_GPa": {"C11": 90, "C12": 53, "C44": 41}, "band_gap_eV": {"r²SCAN": 1.88, "HSE06": 2.34, "PBEsol": 1.24}, "gap_under_pressure_meV_per_GPa": {"r²SCAN": 65.6, "HSE06": 72.1, "PBEsol": 60.9}}, "lowest_form": {"charge": 3, "net_spin_μB": 0, "structure_in_r²SCAN": {"point_group_within_0.04_Å": "m", "in_words": "One Cl has 1 Zn at 2.33 Å and 2 Zn at 2.74 Å, and lies on a site of Se, which in the perfect crystal has 4 neighbours at a mean 2.45 Å. A site of Se, which in the perfect crystal has 4 neighbours at a mean 2.45 Å, is empty, with 4 Zn at 3.08 to 3.13 Å from its middle. The host's other largest moves are Zn by 0.68 Å, Zn by 0.63 Å, Zn by 0.63 Å and Zn by 0.63 Å.", "nearest_atoms_Å": ["Cl 1.41 -1.41 0.01", "Zn 0.38 -0.38 1.84", "Zn -0.14 -3.03 -1.56", "Zn 3.03 0.14 -1.56", "Zn -3.21 -0.36 -1.77", "Zn 0.36 3.21 -1.77", "Zn -3.19 3.19 1.76"]}, "Bader_charges_and_volumes_in_r²SCAN": "Cl -0.66 e and 30.1 Å³; the perfect host's Se -0.84 e and 30.9 Å³; the perfect host's Zn +0.84 e and 14.6 Å³", "elastic_dipole_eV": {"r²SCAN": [13.9, 13.9, 13.4, -0.4, 0.4, -0.1], "HSE06": [13.7, 13.7, 13.4, -0.4, 0.4, 0.0], "PBEsol": [13.8, 13.8, 13.3, -0.3, 0.3, -0.1]}, "relaxation_volume_Å3": {"r²SCAN": 33.6, "HSE06": 35.1, "PBEsol": 33.6}, "relaxation_volume_with_the_Fermi_level_at_the_conduction_band_Å3": {"r²SCAN": 65.1, "HSE06": 69.8, "PBEsol": 62.9}}, "saddle": {"charge": 3, "net_spin_μB": 0, "structure_in_r²SCAN": {"point_group_within_0.04_Å": "1", "in_words": "One Cl has 1 Zn at 2.36 Å and 2 Zn at 2.59 to 2.60 Å, and lies 0.25 Å from a site of Se, which in the perfect crystal has 4 neighbours at a mean 2.45 Å. One Se lies between the sites, with 1 Zn at 2.29 Å and 2 Zn at 2.56 to 2.65 Å. A site of Se, which in the perfect crystal has 4 neighbours at a mean 2.45 Å, is empty, with 2 Zn at 2.53 to 2.67 Å, 1 Zn at 2.87 Å and 1 Zn at 3.05 Å from its middle. A site of Se, which in the perfect crystal has 4 neighbours at a mean 2.45 Å, is empty, with 1 Zn at 2.54 Å, 1 Zn at 2.76 Å and 2 Zn at 2.98 to 3.06 Å from its middle. The host's other largest moves are Zn by 0.60 Å, Zn by 0.59 Å, Zn by 0.53 Å and Zn by 0.43 Å.", "nearest_atoms_Å": ["Se -1.10 0.24 0.12", "Cl 2.42 -1.04 -1.01", "Zn 1.17 0.42 0.37", "Zn -2.14 0.18 -2.21", "Zn -2.16 -2.20 0.18", "Zn 3.83 0.52 -2.52", "Zn 3.83 -2.56 0.56", "Zn -2.37 3.38 0.73", "Zn -2.42 0.72 3.53", "Zn 1.11 3.58 -2.72", "Zn 1.11 -2.76 3.64"]}, "Bader_charges_and_volumes_in_r²SCAN": "Cl -0.66 e and 28.7 Å³; Se -0.87 e and 38.3 Å³", "elastic_dipole_eV": {"r²SCAN": [18.5, 11.0, 12.4, 1.7, -0.2, 0.0], "HSE06": [18.3, 10.7, 12.9, 1.6, -0.1, 0.3], "PBEsol": [17.8, 10.8, 12.0, 1.3, -0.2, 0.0]}, "relaxation_volume_Å3": {"r²SCAN": 34.2, "HSE06": 36.0, "PBEsol": 33.3}, "relaxation_volume_with_the_Fermi_level_at_the_conduction_band_Å3": {"r²SCAN": 65.7, "HSE06": 70.7, "PBEsol": 62.6}}, "hop": {"largest_moves_between_its_ends": "Se by (0.0, 2.9, -2.9) Å and Zn by (0.0, 0.8, -0.8) Å", "barrier_eV": {"r²SCAN": 1.46, "HSE06": 1.41, "PBEsol": 1.38}, "migration_dipole_eV": {"r²SCAN": [4.8, -2.7, -1.3, 1.7, -0.2, 0.0], "HSE06": [4.7, -2.9, -0.7, 1.6, -0.1, 0.3], "PBEsol": [4.1, -2.9, -1.6, 1.3, -0.2, 0.0]}, "migration_volume_Å3": {"r²SCAN": 0.7, "HSE06": 1.0, "PBEsol": -0.3}, "slopes_of_the_barrier": {"meV_per_%_of_biaxial_strain": {"(0 0 1)": {"r²SCAN": -37, "HSE06": -26, "PBEsol": -32}, "(0 1 0)": {"r²SCAN": -67, "HSE06": -73, "PBEsol": -59}, "(1 0 0)": {"r²SCAN": 96, "HSE06": 89, "PBEsol": 94}}, "meV_per_%_of_strain_under_uniaxial_stress": {"[1 1 0]": {"r²SCAN": -19, "HSE06": -16, "PBEsol": -16}, "[1 -1 0]": {"r²SCAN": -18, "HSE06": -10, "PBEsol": -16}, "[1 0 -1]": {"r²SCAN": -35, "HSE06": -38, "PBEsol": -32}, "[0 1 1]": {"r²SCAN": 32, "HSE06": 29, "PBEsol": 35}, "[0 1 -1]": {"r²SCAN": 65, "HSE06": 61, "PBEsol": 60}, "[1 0 1]": {"r²SCAN": -32, "HSE06": -35, "PBEsol": -28}}}, "classical_rates_with_an_assumed_prefactor_of_1e13_per_s": {"at_400_°C": {"log10_of_hops_per_s": {"r²SCAN": 2.1, "HSE06": 2.4, "PBEsol": 2.7}, "factor_at_1_GPa_of_pressure": {"r²SCAN": 0.93, "HSE06": 0.9, "PBEsol": 1.0}, "range_of_the_methods_in_decades": 0.6}}}, "agreement_of_the_methods": "Each of the defect's volumes and slopes has 3 methods. Of the 14 that aren't close to zero, they differ on the sign of 1 (the migration volume), and their range is a median 16% of the largest size.", "series_in_r²SCAN": {"hydrostatic_pressure": {"volume_change_%": [-1.5, 0.0, 1.5], "pressure_GPa": [1.01, 0.0, -0.94], "lowest_form": {"mean_distance_from_Cl_to_its_1_nearest_Zn_Å": [2.332, 2.333, 2.335], "mean_distance_from_an_empty_site_of_Se_to_its_neighbours_Å": [3.058, 3.092, 3.124]}, "saddle": {"mean_distance_from_Cl_to_its_3_nearest_Zn_Å": [2.511, 2.517, 2.524], "mean_distance_from_an_empty_site_of_Se_to_its_neighbours_less_any_that_has_left_its_site_Å": [2.776, 2.808, 2.835]}, "barrier_eV": [1.457, 1.457, 1.45]}, "biaxial_strain_on_(0 0 1)_unless_another_is_named": {"strain_%": [-2.0, -1.0, 0.0, 1.0, 2.0], "stress_GPa": [-1.73, -0.84, 0.0, 0.78, 1.52], "volume_change_per_unit_strain": 0.83, "lowest_form": {"plane": ["(0 1 0)", "(0 1 0)", null, "(0 0 1)", "(0 0 1)"], "mean_distance_from_Cl_to_its_1_nearest_Zn_Å": [2.331, 2.334, 2.333, 2.331, 2.33], "mean_distance_from_an_empty_site_of_Se_to_its_neighbours_Å": [3.051, 3.072, 3.092, 3.107, 3.123]}, "saddle": {"plane": ["(1 0 0)", "(1 0 0)", null, "(0 1 0)", "(0 1 0)"], "mean_distance_from_Cl_to_its_3_nearest_Zn_Å": [2.514, 2.516, 2.517, 2.526, 2.531], "mean_distance_from_an_empty_site_of_Se_to_its_neighbours_less_any_that_has_left_its_site_Å": [2.756, 2.782, 2.808, 2.817, 2.833]}, "barrier_eV": [1.254, 1.359, 1.457, 1.431, 1.395]}, "uniaxial_stress_along_[1 1 0]_unless_another_is_named": {"strain_%": [-1.0, 0.0, 1.0], "stress_GPa": [-0.83, 0.0, 0.8], "volume_change_per_unit_strain": 0.42, "lowest_form": {"direction": ["[1 0 -1]", null, "[1 -1 0]"], "mean_distance_from_Cl_to_its_1_nearest_Zn_Å": [2.331, 2.333, 2.333], "mean_distance_from_an_empty_site_of_Se_to_its_neighbours_Å": [3.082, 3.092, 3.098]}, "saddle": {"direction": ["[0 1 -1]", null, "[1 0 -1]"], "mean_distance_from_Cl_to_its_3_nearest_Zn_Å": [2.505, 2.517, 2.529], "mean_distance_from_an_empty_site_of_Se_to_its_neighbours_less_any_that_has_left_its_site_Å": [2.796, 2.808, 2.811]}, "barrier_eV": [1.397, 1.457, 1.445]}}, "run_times": ["r²SCAN relaxation and search for lower states of the perfect supercell, in the DFT code (256 atoms): 343 s on 32 vCPUs (Intel Xeon).", "r²SCAN relaxation and search for lower states, in the DFT code (255 atoms): 700 s on 32 vCPUs (AMD EPYC 9755).", "r²SCAN relaxations and searches for lower states under strain of the perfect supercell, in the DFT code, 7 runs (256 atoms): 743 to 1,732 s each on 32 vCPUs (AMD EPYC 9755, Intel Xeon 6975P-C).", "r²SCAN relaxations and searches for lower states under strain, in the DFT code (255 atoms): 3,430 s on 32 vCPUs (Intel Xeon 6975P-C).", "r²SCAN saddle search and search for lower states, in the DFT code (255 atoms): 2,847 s on 32 vCPUs (AMD EPYC 9755).", "r²SCAN saddle searches and searches for lower states under strain, in the DFT code (255 atoms): 14,410 s on 32 vCPUs (Intel Xeon 6975P-C).", "HSE06 relaxation and search for lower states of the perfect supercell, in the DFT code (256 atoms): 89 s on one H100.", "HSE06 relaxation and search for lower states, in the DFT code (255 atoms): 98 s on one H100.", "HSE06 saddle search and search for lower states, in the DFT code (255 atoms): 253 s on one H100.", "PBEsol relaxation and search for lower states of the perfect supercell, in the DFT code (256 atoms): 365 s on 32 vCPUs (AMD EPYC 9755).", "PBEsol relaxation and search for lower states, in the DFT code (255 atoms): 424 s on 32 vCPUs (Intel Xeon 6975P-C).", "PBEsol saddle search and search for lower states, in the DFT code (255 atoms): 390 s on 32 vCPUs (Intel Xeon 6975P-C)."]}